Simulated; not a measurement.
{"formula": "Sr2ScTaO6", "space_group": "C2/m", "property": "refractive index and optical absorption", "method": {"name": "r²SCAN by independent particles, moved to HSE06's gap, without excitons, local fields, phonons or spin–orbit coupling", "program": "dft", "known_error": "In our tests on 54 crystals with direct gaps over 1.2 eV, it missed the refractive index measured below the gap by 3% on average, while Abbe numbers were about a quarter too high, and absorption near the edge was often only half the measured."}, "notes": ["The onsets share the error of HSE06's gap. In our tests on 35 oxides of early transition metals to which it gave over 4 eV, HSE06's gap was always wider than the measured one, mostly an edge of absorption, by 1.0 eV on average.", "Coordinates of k are in the reciprocal axes of the conventional cell.", "The remaining notes are on the crystal's structure and ground state.", "In a wide-gap oxide of Ti, V, Nb, Ta, Mo or W, the gap in r²SCAN is typically 0 to 15% below the measured edge of absorption, by our tests."], "structure": {"cell": {"a": 9.852, "b": 5.699, "c": 5.729, "beta": 125.45}, "sites": [["Sr", "4i", 0.2498, 0, 0.744], ["Sc", "2a", 0, 0, 0], ["Ta", "2d", 0, 0.5, 0.5], ["O", "4i", 0.257, 0, 0.1916], ["O", "8j", 0.035, 0.2557, 0.2923]], "relaxed_in": "r²SCAN", "starting_structure": "a calculated one from the Alexandria database"}, "values": {"refractive_index_at_long_wavelengths": 2.0, "electronic_permittivity": 4.01, "refractive_index_at_589_nm": 2.04, "refractive_index_at_589_nm_by_polarisation": {"along b": 2.04, "perpendicular to the bc plane": 2.04, "along c": 2.05}, "birefringence_at_long_wavelengths": 0.015, "birefringence_at_589_nm": 0.016, "abbe_number": 36, "onset_of_direct_absorption_at_1_per_μm_eV": 5.29, "onset_above_band_gap_eV": 0.28, "onset_of_direct_absorption_at_10_per_μm_eV": 5.57, "direct_absorption_at_589_nm_per_μm": 0, "efficiency_of_an_ideal_solar_cell_0.5_μm_thick_by_direct_absorption_percent": 0.0}, "ground_state": {"method": "r²SCAN", "program": "dft", "energy_above_hull_meV_per_atom": 0, "magnetic_order": "none"}, "notes_on_the_results": {"notes": ["Every transition is moved up by 1.07 eV, which makes the least direct gap 5.09 eV, as in HSE06. The band gap in HSE06 is 5.01 eV, and without phonons nothing is absorbed between the two.", "The transition across r²SCAN's least direct gap, at a point near k = (0.11, 0, 0), is forbidden or nearly so: its Kane energy 2|p|²/m is under 0.01 eV. The first transition at that point whose mean Kane energy is 1 eV or more lies 0.44 eV higher.", "Some polarisation reaches 1 per μm at 5.23 eV, and at 5.34 eV all of them do, a spread of 0.11 eV. The first polarisation lies along b and the last nearly perpendicular to the bc plane, 90° apart.", "Up to 12 eV, the mean ε₂, smoothed, has peaks of 5.3 at 7.0 eV, 5.8 at 7.8 eV, 5.8 at 9.9 eV and 4.6 at 11.1 eV."]}, "run_times": {"this_property": ["HSE06 single point with band energies (10 atoms, 48 k-points, bands at 5 k-points): 18 s on 16 vCPUs (AMD EPYC).", "r²SCAN single point with independent-particle optics, 2 runs (10 atoms, 5×5×5 k-mesh): 15 s (1 k-point for the optics, 38 empty bands) and 8.5 min (50 empty bands) on 4 vCPUs (AMD EPYC).", "Together these used 40 vCPU-minutes."]}}